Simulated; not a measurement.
{"series": "The ions of ReOFₙ, in the gas", "what_changes": "the number of F ligands, n", "about": "These values are gathered from the members' own records, and the series may have further members that aren't given here. A pair of members is compared in the methods that have both. The methods disagree on it if two put it in opposite orders, each by more than any stated margin, and it's otherwise too close to tell if one is within that margin. Signs are counted likewise. A percentage is null where the mean size is within the margin. Agreement between methods doesn't show that they're right.", "quantities": [{"quantity": "the vertical ionisation energy, in eV", "methods_and_checks": ["Single points in PySCF, in a triple-zeta basis with diffuse functions (quadruple zeta for CCSD(T)), on ωB97X-D3(BJ) structures, with a shared spin–orbit shift and, unless the value is vertical, zero-point energy. A member may never have been made. The check that follows covers only the members that are marked as within it. On 24 measured vertical ionisation energies of transition metals' compounds (d⁰ and d¹⁰ halides and oxides, metallocenes and two carbonyls), ωB97M-V is off by a mean of 0.22 eV (2.3%), which passes the limit of 5% that was set beforehand, as do its trends."], "members": [{"member": "ReO", "note": "It's within the check. The methods disagree on the spin of ReO: the doublet is lower in r²SCAN-D4, by up to 0.04 eV. The relaxed ReO is taken as the quartet in every method. The methods disagree on the spin of ReO: the sextet is lower in PBE0-D3(BJ) and r²SCAN-D4, by up to 0.15 eV. The relaxed ReO is taken as the quartet in every method. Its own record has more doubts."}, {"member": "ReOF", "ωB97M-V": 9.34, "PBE0-D3(BJ)": 9.13, "r²SCAN-D4": 9.08, "B2GP-PLYP-D3(BJ)": 9.31, "CCSD(T)": 9.13}, {"member": "ReOF2", "note": "In the reference determinant of B2GP-PLYP-D3(BJ), ReOF2⁺ at the neutral's structure is a mixture of spins (⟨S²⟩ is 2.16, against 2.00 for a pure triplet), which makes B2GP-PLYP-D3(BJ) less sure.", "ωB97M-V": 9.81, "PBE0-D3(BJ)": 9.62, "r²SCAN-D4": 9.52, "B2GP-PLYP-D3(BJ)": 9.83, "CCSD(T)": 9.68}, {"member": "ReOF3", "ωB97M-V": 10.52, "PBE0-D3(BJ)": 10.4, "r²SCAN-D4": 10.01, "B2GP-PLYP-D3(BJ)": 10.15, "CCSD(T)": 10.32}, {"member": "ReOF4", "note": "CCSD(T) is unsure, since its triples move it by 0.67 eV for this value.", "ωB97M-V": 11.07, "PBE0-D3(BJ)": 10.87, "r²SCAN-D4": 10.4, "B2GP-PLYP-D3(BJ)": 10.59, "CCSD(T)": 10.84}, {"member": "ReOF5", "ωB97M-V": 14.55, "PBE0-D3(BJ)": 14.3, "r²SCAN-D4": 13.79, "B2GP-PLYP-D3(BJ)": 14.81, "CCSD(T)": 14.76}]}, {"quantity": "the adiabatic ionisation energy, in eV", "methods_and_checks": ["Single points in PySCF, in a triple-zeta basis with diffuse functions (quadruple zeta for CCSD(T)), on ωB97X-D3(BJ) structures, with a shared spin–orbit shift and, unless the value is vertical, zero-point energy. A member may never have been made. Each ion has the lowest form that any start reached. Other isomers weren't searched for, and may lie lower. The check that follows covers only the members that are marked as within it. On 23 measured adiabatic ionisation energies of transition metals' compounds (small oxides, carbonyls, Cp compounds and three monofluorides), ωB97M-V is off by a mean of 0.22 eV (2.9%), which passes the limit of 5% that was set beforehand, as do its trends."], "members": [{"member": "ReO", "note": "The methods disagree on the spin of ReO: the doublet is lower in r²SCAN-D4, by up to 0.04 eV. The relaxed ReO is taken as the quartet in every method. The methods disagree on the spin of ReO: the sextet is lower in PBE0-D3(BJ) and r²SCAN-D4, by up to 0.15 eV. The relaxed ReO is taken as the quartet in every method. Its own record has more doubts.", "PBE0-D3(BJ)": 8.23, "B2GP-PLYP-D3(BJ)": 8.66}, {"member": "ReOF", "ωB97M-V": 9.28, "PBE0-D3(BJ)": 9.07, "r²SCAN-D4": 9.03, "B2GP-PLYP-D3(BJ)": 9.21, "CCSD(T)": 9.11}, {"member": "ReOF2", "note": "The methods disagree on the spin of ReOF2⁺: the singlet is lower in B2GP-PLYP-D3(BJ), by up to 0.04 eV. The relaxed ReOF2⁺ is taken as the triplet in every method.", "ωB97M-V": 9.71, "PBE0-D3(BJ)": 9.51, "r²SCAN-D4": 9.44, "B2GP-PLYP-D3(BJ)": 9.72, "CCSD(T)": 9.63}, {"member": "ReOF3", "ωB97M-V": 9.75, "PBE0-D3(BJ)": 9.64, "r²SCAN-D4": 9.45, "B2GP-PLYP-D3(BJ)": 9.53, "CCSD(T)": 9.68}, {"member": "ReOF4", "ωB97M-V": 10.65, "PBE0-D3(BJ)": 10.46, "r²SCAN-D4": 10.09, "B2GP-PLYP-D3(BJ)": 10.31, "CCSD(T)": 10.53}, {"member": "ReOF5", "ωB97M-V": 12.89, "PBE0-D3(BJ)": 12.84, "r²SCAN-D4": 12.94, "B2GP-PLYP-D3(BJ)": 12.89, "CCSD(T)": 12.99}]}, {"quantity": "the adiabatic electron affinity, in eV", "methods_and_checks": ["Single points in PySCF, in a triple-zeta basis with diffuse functions (quadruple zeta for CCSD(T)), on ωB97X-D3(BJ) structures, with a shared spin–orbit shift and, unless the value is vertical, zero-point energy. A member may never have been made. Each ion has the lowest form that any start reached. Other isomers weren't searched for, and may lie lower. The check that follows covers only the members that are marked as within it. On 36 measured adiabatic electron affinities of transition metals' compounds (mostly oxides and carbonyls, with only two halides), ωB97M-V is off by a mean of 0.20 eV (9.8%), which passes the limit of 12% that was set beforehand, as do its trends."], "members": [{"member": "ReO", "note": "The methods disagree on the spin of ReO: the doublet is lower in r²SCAN-D4, by up to 0.04 eV. The relaxed ReO is taken as the quartet in every method. The methods disagree on the spin of ReO: the sextet is lower in PBE0-D3(BJ) and r²SCAN-D4, by up to 0.15 eV. The relaxed ReO is taken as the quartet in every method. Its own record has more doubts."}, {"member": "ReOF", "ωB97M-V": 2.23, "PBE0-D3(BJ)": 2.14, "r²SCAN-D4": 2.07, "B2GP-PLYP-D3(BJ)": 2.28, "CCSD(T)": 2.32}, {"member": "ReOF2", "note": "The methods disagree on the spin of ReOF2⁻: the singlet is lower in B2GP-PLYP-D3(BJ), by up to 0.06 eV. The relaxed ReOF2⁻ is taken as the triplet in every method.", "r²SCAN-D4": 1.55, "B2GP-PLYP-D3(BJ)": 1.54}, {"member": "ReOF3", "ωB97M-V": 3.03, "PBE0-D3(BJ)": 2.81, "r²SCAN-D4": 2.76, "B2GP-PLYP-D3(BJ)": 2.98, "CCSD(T)": 3.11}, {"member": "ReOF4", "ωB97M-V": 2.94, "PBE0-D3(BJ)": 2.63, "r²SCAN-D4": 2.31, "B2GP-PLYP-D3(BJ)": 2.71, "CCSD(T)": 2.89}, {"member": "ReOF5", "ωB97M-V": 4.68, "PBE0-D3(BJ)": 4.41, "r²SCAN-D4": 4.04, "B2GP-PLYP-D3(BJ)": 4.32, "CCSD(T)": 4.59}]}, {"quantity": "the peak of the total cross section for ionisation by electrons, in Å²", "methods_and_checks": ["The binary-encounter-Bethe (BEB) model, on PySCF's Hartree–Fock orbitals with its threshold moved to DFT's ionisation energy, or on G₀W₀'s levels from ωB97X-D3(BJ). Both have core potentials beyond Ne. On 1 measured peak cross section of a transition metal's compound, BEB on Hartree–Fock's levels is off by 0.30 Å² (2.0%), but that is too few to judge."], "members": [{"member": "ReO", "note": "The methods disagree on the spin of ReO: the doublet is lower in r²SCAN-D4, by up to 0.04 eV. The relaxed ReO is taken as the quartet in every method. The methods disagree on the spin of ReO: the sextet is lower in PBE0-D3(BJ) and r²SCAN-D4, by up to 0.15 eV. The relaxed ReO is taken as the quartet in every method. Its own record has more doubts.", "BEB on Hartree–Fock's levels": 6.34, "BEB on G₀W₀'s levels": 7.79}, {"member": "ReOF", "BEB on Hartree–Fock's levels": 6.84, "BEB on G₀W₀'s levels": 8.01}, {"member": "ReOF2", "BEB on Hartree–Fock's levels": 7.12, "BEB on G₀W₀'s levels": 8.67}, {"member": "ReOF3", "BEB on Hartree–Fock's levels": 7.63, "BEB on G₀W₀'s levels": 9.43}, {"member": "ReOF4", "BEB on Hartree–Fock's levels": 8.16, "BEB on G₀W₀'s levels": 10.2}, {"member": "ReOF5", "BEB on Hartree–Fock's levels": 8.99, "BEB on G₀W₀'s levels": 11.2}], "agreement": {"BEB on G₀W₀'s levels against BEB on Hartree–Fock's levels": {"on_each_member's_sign": {"agree": 6, "disagree": 0}, "on_each_pair's_order": {"agree": 15, "disagree": 0}, "mean_difference": 1.7, "mean_absolute_difference_as_percent_of_the_mean_size": 22.7, "mean_absolute_difference_in_changes_between_members_as_percent_of_their_mean_size": 40.7}}}, {"quantity": "the mean static electronic polarisability, in Å³", "methods_and_checks": ["ωB97M-V without its VV10 term, in PySCF, with all electrons in x2c-TZVPPall and diffuse functions. The polarisability is the electronic part alone, from the dipole in small static fields. The check that follows covers only the members that are marked as within it. On 16 measured polarisabilities (of hydrides, halides, three metallocenes and OsO4), ωB97M-V is off by a mean of 0.31 Å³ (3.6%), which passes the limit of 6% that was set beforehand, as do its trends."], "members": [{"member": "ReO", "note": "The methods disagree on the spin of ReO: the doublet is lower in r²SCAN-D4, by up to 0.04 eV. The relaxed ReO is taken as the quartet in every method. The methods disagree on the spin of ReO: the sextet is lower in PBE0-D3(BJ) and r²SCAN-D4, by up to 0.15 eV. The relaxed ReO is taken as the quartet in every method. Its own record has more doubts.", "ωB97M-V": 8.49}, {"member": "ReOF", "ωB97M-V": 6.99}, {"member": "ReOF2", "ωB97M-V": 6.16}, {"member": "ReOF3", "ωB97M-V": 6.11}, {"member": "ReOF4", "ωB97M-V": 6.47}, {"member": "ReOF5", "ωB97M-V": 7.5}]}]}